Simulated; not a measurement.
{"formula": "Mn4RhS8", "space_group": "C2/m", "property": "relaxed structure and formation energy", "method": {"name": "r²SCAN", "program": "dft", "known_error": "On magnetic metals in our tests, it missed measured formation enthalpies by 0.08 eV per atom and volumes by 2% on average. Its competing phases and elements may have used any of our builds. Put on one zero, their energies agreed within 0.13 meV per atom in nine of ten, but about one magnetic run in fifty ended in another state."}, "notes": ["A learned potential took the relaxation's first steps, and DFT finished it. No distortion of lower symmetry was looked for, except any that an order of spins or orbitals brings, so the crystal may be unstable against one.", "The hull is built from a list of measured and predicted phases of these elements, in the same method. Most of those were relaxed by a learned potential and then loosely by DFT, which in a few left the potential's cell as it was.", "In our tests the cohesive energies of 22 transition metals missed by 0.4 eV per atom on average, and a compound carries its elements' errors in proportion.", "A label such as Mn1 counts that element's sites, in the structure's order.", "Our list of phases has no other structure of this formula, so none was compared.", "r²SCAN can give a metal moments that are too large, or that the real one lacks, and can choose the wrong order."], "caution": "Some of these results are doubtful; see the notes after them.", "values": {"formation_energy_eV_per_atom": -0.796, "energy_above_hull_meV_per_atom": 44, "cohesive_energy_eV_per_atom": 4.03, "band_gap_eV": 0.0, "states_at_fermi_level_per_eV_per_atom": 0.1, "unenhanced_sommerfeld_coefficient_mJ_per_K2_per_mol_of_atoms": 0.24, "density_g_per_cm3": 4.22, "volume_Å3_per_atom": 17.54, "magnetic_order": "antiferromagnetic", "kind_of_order_is_decided_in_this_method": true, "net_moment_μB_per_formula_unit": 0.0, "dimensions_of_bonding": 3, "is_polar": false, "nearest_neighbours_Å": {"Mn–S": 2.28, "Rh–S": 2.39}, "neighbours": {"Mn1": "6 S (2 at 2.34, 2 at 2.44 and 2 at 2.52 Å) and 1 Mn at 3.05 Å [MnS₆ octahedron, angles 78 to 99°]", "Mn2": "6 S at 2.28 to 2.42 Å and 1 Rh at 2.96 Å [MnS₆ octahedron, angles 85 to 98°]", "Rh": "6 S (4 at 2.39 and 2 at 2.40 Å) and 2 Mn at 2.96 Å [RhS₆ octahedron, angles 85 to 95°]", "S1": "1 Rh at 2.40 Å and 3 Mn (1 at 2.42 and 2 at 2.44 Å)", "S2": "3 Mn (1 at 2.28 and 2 at 2.34 Å)", "S3": "3 Mn (1 at 2.38, 1 at 2.39 and 1 at 2.52 Å) and 1 Rh at 2.39 Å"}, "lowest_mixture_of_other_formulas": [{"formula": "MnS", "space_group": "F-43m", "share_of_atoms": 0.41, "formation_energy_eV_per_atom": -1.12, "structure_is_from": "the Materials Project"}, {"formula": "MnS2", "space_group": "P-3m1", "share_of_atoms": 0.308, "formation_energy_eV_per_atom": -0.782, "structure_is_by_analogy": true}, {"formula": "Rh3S8", "space_group": "P2_1/c", "share_of_atoms": 0.282, "formation_energy_eV_per_atom": -0.496, "structure_is_by_analogy": true}], "energy_above_that_mixture_meV_per_atom": 44}, "structure": {"cell": {"a": 11.089, "b": 6.833, "c": 7.898, "beta": 130.35}, "sites": [["Mn", "4g", 0, 0.2768, 0], ["Mn", "4i", 0.2747, 0, 0.5166], ["Rh", "2c", 0, 0, 0.5], ["S", "4i", 0.004, 0, 0.8081], ["S", "4i", 0.4604, 0, 0.1851], ["S", "8j", 0.2085, 0.2357, 0.666]], "relaxed_in": "r²SCAN", "before_relaxation": {"source": "a calculated one from the Alexandria database", "space_group": "C2/m", "cell": {"a": 11.133, "b": 6.711, "c": 7.93, "beta": 133.23}, "sites": [["Mn", "4g", 0, 0.2658, 0], ["Mn", "4i", 0.2648, 0, 0.5102], ["Rh", "2c", 0, 0, 0.5], ["S", "4i", 0.0223, 0, 0.8255], ["S", "4i", 0.4599, 0, 0.1668], ["S", "8j", 0.2148, 0.2462, 0.671]]}}, "notes_on_the_results": {"notes": ["The states at the Fermi level are averaged over about 0.1 eV. Its bands overlap so little that this average may be what gives it most of them, so they and the Sommerfeld coefficient are only rough.", "Through its 6 S, Mn1 shares edges with 6 Mn, and corners with 4 Rh. Through its 6 S, Mn2 shares a face with 1 Rh, edges with 6 Mn, and corners with 2 Rh. Through its 6 S, Rh shares faces with 2 Mn, and corners with 12 Mn.", "The formation energy is relative to antiferromagnetic δ-Mn (lower in r²SCAN than its usual form), fcc Rh and orthorhombic S₈.", "The MnS in the mixture lies 45 meV per atom below its usual form, which is in space group Fm-3m (COD 9008675).", "In its magnetic order, a distortion strains the crystal by up to 0.3% and shifts atoms by up to 0.03 Å, which is averaged out in the structure that is given. Before that averaging, Mn1 has 6 S at 2.33 to 2.54 Å.", "It has no gap, as the valence and conduction bands overlap, by at least 0.04 eV.", "Its bands, in r²SCAN, touch or overlap only slightly, and that functional can close a real gap."]}, "run_times": {"relaxation_and_ground_state": ["The learned potential PET-OMat, first guess at the structure, which DFT may not use (13 atoms): 11 s on 4 vCPUs (AMD EPYC).", "r²SCAN single point, 12 runs (spin-polarised): from 13 s (13 atoms, 45 k-points) to 69 s (13 atoms, 384 k-points) on 4 vCPUs, summing to 7.3 min.", "r²SCAN single point, 3 runs (spin-polarised, light settings): from 3 s (26 atoms, 96 k-points) to 3 s (13 atoms, 192 k-points) on one H100 GPU, summing to 9 s.", "r²SCAN single point, 14 runs (spin-polarised): from 12 s (26 atoms, 96 k-points, light settings) to 92 s (26 atoms, 216 k-points) on 16 vCPUs, summing to 9.7 min.", "r²SCAN relaxation (13 atoms, 192 k-points, spin-polarised, 8 steps): 65 s on 4 vCPUs (AMD EPYC).", "r²SCAN relaxation, 3 runs (26 atoms, spin-polarised): from 5 s (96 k-points, 5 steps) to 5 s (90 k-points, 7 steps) on one H100 GPU, summing to 15 s.", "r²SCAN relaxation (13 atoms, 180 k-points, spin-polarised, 6 steps): 2.4 min on 16 vCPUs (Intel Xeon).", "r²SCAN single point with band energies, 2 runs (26 atoms, 216 k-points, spin-polarised): 89 s (bands at 274 k-points) and 98 s (bands at 30 k-points) on 16 vCPUs.", "Together these used 4.6 vCPU-hours and 24 s of an H100."]}}